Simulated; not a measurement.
{"formula": "La2Y2Sn2O", "space_group": "I4/mmm", "property": "surface energy and work function", "of": {"face": "(1 0 3)", "termination": "half a plane of Y, with La at 0.10 Å beneath it as cut"}, "method": {"name": "r²SCAN on a slab", "program": "dft", "known_error": "In our r²SCAN tests on four faces of Fe and Ni, work functions were 0.25 to 1.0 eV too low, and Fe's mean surface energy matched measurement; other magnets' are untested."}, "notes": ["The slab was started in the crystal's magnetic order, and no other was tried at the face.", "The surface stress is rough: in our test on one face of a metal, it went from 0.8 to 1.9 N/m with the mesh and the thickness.", "The cut leaves half of one plane on each side, and a face that ends in a whole plane can have very different values.", "The cut breaks 15.3 La–Y (3.86 Å), 7.7 La–Sn (3.39 Å), 7.7 Y–Sn (3.25 Å), 3.8 La–O (3.08 Å), 3.8 Y–Y (3.29 Å) and 1.9 Y–O (2.33 Å) bonds per nm², for the two new faces together.", "The slab is bare and stoichiometric. A learned potential (PET-OMat) chose its cut and starting positions, from which r²SCAN relaxed it. A reconstruction may have been missed, and no other thickness was tried.", "The values leave out spin–orbit coupling.", "The remaining notes are on the crystal's structure and ground state.", "r²SCAN can give a metal moments that are too large, or that the real one lacks, and can choose the wrong order."], "structure": {"cell": {"a": 4.657, "c": 17.518}, "sites": [["La", "4e", 0, 0, 0.1758], ["Y", "4c", 0, 0.5, 0], ["Sn", "4e", 0, 0, 0.3706], ["O", "2a", 0, 0, 0]], "relaxed_in": "r²SCAN", "starting_structure": "a guess, made by putting other elements into another crystal's structure, and relaxing or resizing it with learned potentials", "slab": {"atoms": 42, "thickness_A": 10.9, "surface_cell": {"a": 9.31, "b": 11.44, "gamma": 101.7}}}, "values": {"surface_energy_J_per_m2": 1.12, "work_function_eV": 2.43, "tensile_surface_stress_averaged_over_directions_N_per_m": 0.4, "outer_atoms_move_out_from_slab_middle_A": {"Y": -0.15}}, "ground_state": {"method": "r²SCAN", "program": "dft", "energy_above_hull_meV_per_atom": 0, "magnetic_order": "ferromagnetic"}, "notes_on_the_results": {"notes": ["Another cut of this face gives 1.1 J/m², as the mean of its two sides."]}, "run_times": {"this_property": ["The learned potential PET-OMat, first guess at the structure, which DFT may not use (7 atoms): 9 s on 4 vCPUs (Intel Xeon).", "The learned potential PET-OMat, screening and relaxations of candidate slabs, 3 runs (at most 96 atoms): from 41 s (1 face) to 3.4 min (13 faces) on 16 vCPUs (AMD EPYC), summing to 4.9 min.", "r²SCAN relaxation in a fixed cell, 5 runs (spin-polarised, cell with vacuum): from 36 s (14 atoms, 64 k-points, 7 steps) to 4.3 min (21 atoms, 32 k-points, 6 steps) on 16 vCPUs, summing to 15 min.", "r²SCAN single point, 10 runs (spin-polarised): from 18 s (14 atoms, 144 k-points, cell with vacuum) to 7.6 min (21 atoms, 60 k-points, cell with vacuum) on 16 vCPUs, summing to 32 min.", "Together these used 14 vCPU-hours.", "These runs were for 5 cuts of its faces together."]}}